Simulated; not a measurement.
{"formula": "HfAu3", "space_group": "Pmmn", "property": "relaxed structure and ground state", "method": {"name": "r²SCAN", "program": "VASP 6.6.1", "in_general": "The crystal is relaxed with density functional theory in VASP, a plane-wave PAW code, using r²SCAN, a meta-GGA functional, with spin. DFT starts from a learned potential's guess (PET-MAD or PET-OMat) where that lies near the starting structure, and from the starting structure too where the guess goes far. A few collinear magnetic orders are tried wherever a moment survives, and the relaxation keeps the starting symmetry unless such an order lowers it. All this is at 0 K, for perfectly ordered crystals, without zero-point energy, spin–orbit coupling, a Hubbard U or long-range dispersion forces. VASP gives the energies, forces and stresses, and our own optimiser moves the atoms and the cell, with the stress corrected for the finite cutoff.", "caveats": ["In tests, the formation energies of hafnium's oxides and nitrides differed by up to 0.07 eV per atom between programs that used the same functional."]}, "structure": {"origin_choice": 2, "cell": {"a": 4.814, "b": 6.059, "c": 4.909}, "sites": [["Hf", "2a", 0.25, 0.25, 0.1608], ["Au", "2b", 0.25, 0.75, 0.1557], ["Au", "4e", 0.25, 0.5011, 0.6643]], "relaxed_in": "r²SCAN", "starting_structure": "a calculated one from the Materials Project", "before_relaxation": {"space_group": "Pmmn", "origin_choice": 2, "cell": {"a": 4.835, "b": 6.029, "c": 4.912}, "sites": [["Hf", "2a", 0.25, 0.25, 0.1597], ["Au", "2b", 0.25, 0.75, 0.1541], ["Au", "4e", 0.25, 0.5019, 0.6632]]}}, "values": {"volume_Å3_per_atom": 17.9, "density_g_per_cm3": 17.84, "formation_energy_eV_per_atom": -0.511, "cohesive_energy_eV_per_atom": 4.66, "band_gap_eV": 0.0, "magnetic_order": "none"}, "notes_on_the_results": {"notes": ["Relaxed HfAu₃: space group Pmmn, 8 atoms in the primitive cell, 17.90 Å³ per atom, 17.84 g/cm³", "Neighbours: Hf has 12 Au at 2.86 to 3.03 Å [anticuboctahedron]. Au1 has 8 Au (2 at 2.85, 2 at 2.92 and 4 at 2.98 Å) and 4 Hf (2 at 2.86 and 2 at 3.03 Å) [anticuboctahedron]. Au2 has 8 Au at 2.85 to 3.04 Å and 4 Hf (1 at 2.87, 1 at 2.90 and 2 at 2.97 Å) [anticuboctahedron].", "Formation energy: −0.511 eV per atom, from hcp Hf (space group P6_3/mmc) and fcc Au (space group Fm-3m).", "Cohesive energy: 4.66 eV per atom, from free atoms. The elements' own are Hf 6.43, Au 3.39. These all leave out spin–orbit coupling, which usually lowers a free atom's energy more than a bound one's, and so would probably lower the crystal's cohesive energy.", "Magnetism: no moments. No lower state came from starting with parallel spins.", "Band gap (r²SCAN): none, so it is a metal. The density of states at the Fermi level, averaged over about 0.1 eV, is 0.40 per eV per atom."]}, "run_times": {"this_calculation": ["VASP, r²SCAN single point, 3 runs (8 atoms, light settings): from 91 s (160 k-points) to 3.8 min (160 k-points, spin-polarised) on 4 vCPUs (Intel Xeon), summing to 7.1 min.", "VASP, r²SCAN single point (8 atoms, 336 k-points): 2.0 min on 16 vCPUs (AMD EPYC).", "The learned potential PET-OMat, finite-difference Hessian to precondition DFT's relaxation, 2 runs (8 atoms): 14 to 15 s each on 4 vCPUs (AMD EPYC).", "VASP, r²SCAN relaxation, 2 runs (8 atoms): 3.6 min (336 k-points, 2 steps) and 4.7 min (150 k-points, 4 steps) on 16 vCPUs (Intel Xeon).", "VASP, r²SCAN single point with band energies (8 atoms, 300 k-points, bands at 170 k-points): 4.4 min on 16 vCPUs (Intel Xeon).", "Together these used 4.4 vCPU-hours."]}}